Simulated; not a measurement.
{"formula": "Cs2LiRuI6", "space_group": "P-3m1", "property": "magnetic ground state among collinear orders", "method": {"name": "r²SCAN+rVV10", "program": "dft", "known_error": "On insulators without a U in our tests, it told rightly whether a magnet has a net moment or is an antiferromagnet in 124 of 135, missed measured ordered moments by 0.4 μB on average, and gave an order to 9 of 22 that really have none. Its competing phases and elements may have used any of our builds. Put on one zero, their energies agreed within 0.13 meV per atom in nine of ten, but about one magnetic run in fifty ended in another state."}, "notes": ["The moments are spins alone, and a site's is that within a sphere whose radius is about 0.4 of its atom's shortest bond. That holds only a third to three quarters of a 4d or 5d ion's spin.", "The values with spin–orbit coupling rest on a further run, with no atom moved and the spins started along c. All the others leave it out.", "Without a U, the gap in r²SCAN+rVV10 of a compound with moments on an open d shell can be several times too narrow.", "The magnetic orders were compared without spin–orbit coupling, which is strong on Ru, and can change which is lowest."], "caution": "Some of these results are doubtful; see the notes after them.", "values": {"magnetic_order": "antiferromagnetic", "kind_of_order_is_decided_in_this_method": false, "net_moment_μB_per_formula_unit": 0.0, "site_moments_μB": {"Ru": [0.82, -0.82]}, "with_spin_orbit": {"sizes_of_spin_moments_μB": {"Ru": 0.8}}, "without_it_on_the_same_k_points": {"sizes_of_spin_moments_μB": {"Ru": 0.82}}, "list_of_orders": [{"order": "the ground state's order (spins opposed in all of the Ru–Ru pairs at 6.79 Å and 2/3 at 8.01 Å)", "energy_meV_per_magnetic_atom": -104}, {"order": "spins opposed in none of the Ru–Ru pairs at 6.79 Å and 2/3 at 8.01 Å", "energy_meV_per_magnetic_atom": -103}, {"order": "parallel spins", "energy_meV_per_magnetic_atom": 0}, {"order": "spins opposed in all of the Ru–Ru pairs at 6.79 Å and none at 8.01 Å", "energy_meV_per_magnetic_atom": 80}]}, "structure": {"cell": {"a": 7.991, "c": 6.818}, "sites": [["Cs", "2d", "1/3", "2/3", 0.2559], ["Li", "1a", 0, 0, 0], ["Ru", "1b", 0, 0, 0.5], ["I", "6i", 0.1618, 0.8382, 0.7293]], "relaxed_in": "r²SCAN+rVV10", "starting_structure": "a calculated one, made by putting other elements into a structure from the Materials Project or the Crystallography Open Database and relaxing it with the learned potential PET-OMat"}, "ground_state": {"method": "r²SCAN+rVV10", "program": "dft", "energy_above_hull_meV_per_atom": 2}, "notes_on_the_results": {"notes": ["By their coarse meshes of k-points, the list's energies can be several meV off.", "The magnetic order is undecided, since the states that were compared may fill their orbitals differently. The values are for the one that ends lowest. Spins are opposed in all of the Ru–Ru pairs at 6.82 Å and in 2/3 at 7.99 Å. The spins form alternating (011) layers, 4.9 Å apart. With its spins parallel, the net moment is 1.00 μB per formula unit, which counts the spin outside the spheres too.", "This is the lowest state found from five collinear starts. The list's distances and energies, per Ru, are from rougher runs with fewer k-points, on the structure relaxed from parallel spins. With the two compared states relaxed and with the full k-points, this state lies 33 meV per Ru below parallel spins. The list leaves out the state without moments, which lies at +121. In the list, the state at +80 is a metal.", "This order drops a symmetry axis through the Ru ions, whose partly filled d level can then take a filling of its orbitals that parallel spins may have missed. So its difference from parallel spins may not be a coupling of the spins, and the order is in doubt.", "In its magnetic order, a distortion strains the crystal by up to 0.8% and shifts atoms by up to 0.03 Å, which is averaged out in the structure that is given.", "The list's differences are far larger than the final runs', so its states probably have other fillings of the orbitals, and those differences aren't couplings of the spins.", "The ground state's band edges weren't searched for again with spin–orbit coupling, so its gap with that may be too wide."]}}